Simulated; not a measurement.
{"material": "amorphous Al₆₂La₃₈ oxide", "family": "amorphous high-κ oxides", "design": {"base": "Al", "second": "La", "second_percent": 38, "third": null, "third_percent": 0, "fourth": null, "fourth_percent": 0, "nitrogen": 0}, "nominal_atomic_percent": {"Al": 24.8, "La": 15.2, "O": 60.0}, "method": "One cell of this glass, which learned potentials quenched from the melt and DFT then relaxed. One cell's values scatter about the glass's. Springs kept the hot anions from pairing. So fast a quench leaves more disorder than a real glass has, and the composition may really crystallise or unmix. VASP then calculated the cells in r²SCAN+rVV10 at one k-point, without spin. A cell counts as relaxed if no force is over 0.15 eV/Å. A learned potential proposes how the ions follow a strain or a field, and directions in which it slides are pinned. That can leave one cell's modulus a fifth too high. The moduli are Voigt's averages, an upper bound. Neighbours are counted within 1.32 times the cation's usual distance to its three nearest anions, and their means are over the cations. The mean bond length averages each kind of bond's median. The formation energy is from the elements' crystals and molecules, whose runs had their own cutoff and k-meshes, with no correction. The electrons' responses are plain r²SCAN's. The spectrum is of independent electrons on a finer mesh, with the empty bands raised by HSE06's shift. Tauc's line is fitted where α is 30,000 to 200,000 per cm, and no gap is given where it ends well below the cells' lowest transitions. The index is at 633 nm, from ε∞ in a finite field, with that spectrum's dispersion.", "check_against_measurements": {"summary": "Against measurements on dense films and bulk glasses of oxides and oxynitrides, this method's mean error, and its root-mean-square error in a change, were: density 1% low and 5% (45 cases); Young's modulus 18% low and 21% (29 cases); index 1% high and 3% (34 cases); dielectric constant κ 3% low and 37% (76 cases); Tauc gap 13% low and 23% (31 cases, and 1 with no value). Over amorphous materials of all sorts, they were 1% high and 2% for 50 bond lengths, and 1% high and 13% for 53 coordination numbers. No formation energy or thermal conductivity was compared.", "properties": {"density": {"bar": "met", "least_change_taken_as_resolved": "12%"}, "Young's modulus": {"bar": "missed, with an error in a change of 21% (23% among films), against a bar of 11% and 64% for predicting no change", "least_change_taken_as_resolved": "26%"}, "refractive index": {"bar": "missed, with an error in a change of 4.1% among films, against a bar of 3.5% and 19% for predicting no change", "least_change_taken_as_resolved": "7%"}, "dielectric constant κ": {"bar": "missed, with an error in a change of 37% (45% among films), against a bar of 15% and 90% for predicting no change", "least_change_taken_as_resolved": "57%"}, "Tauc gap": {"bar": "missed, with an error in a change of 23%, against a bar of 9% and 39% for predicting no change", "least_change_taken_as_resolved": "26%"}, "mean bond length": {"bar": "missed, with an error in a change of 2.7% among films, against a bar of 2% and 22% for predicting no change", "least_change_taken_as_resolved": "4%"}, "mean coordination number": {"bar": "missed, with an error in a change of 13% (15% among films), against a bar of 10% and 69% for predicting no change", "least_change_taken_as_resolved": "17%"}}}, "atoms_in_the_cell": {"Al": 25, "La": 15, "O": 60}, "density_g_per_cm3": 4.619, "youngs_modulus_gpa": 108.102, "mean_coordination": 5.325, "mean_bond_length_angstrom": 2.139, "formation_energy_ev_per_atom": -3.461, "bulk_modulus_gpa": 83.806, "shear_modulus_gpa": 42.062, "failures": [], "structure_from_the_learned_potential": {"cubic_cell_side_angstrom": 10.985, "positions_angstrom": {"Al": [[5.732, 3.76, 8.045], [3.111, 2.746, 5.465], [4.446, 5.025, 5.304], [2.655, 9.873, 8.925], [10.961, 10.652, 2.117], [8.583, 6.891, 1.298], [4.874, 6.513, 7.6], [6.74, 4.403, 0.031], [5.082, 5.349, 2.071], [8.259, 10.609, 9.051], [2.1, 5.454, 1.83], [5.205, 10.876, 3.436], [7.881, 9.892, 1.9], [8.409, 5.581, 9.099], [7.34, 8.081, 6.878], [2.692, 7.908, 6.452], [10.505, 8.572, 10.679], [10.642, 2.896, 2.354], [2.176, 6.93, 9.469], [8.811, 6.143, 6.251], [10.926, 0.356, 9.982], [0.157, 2.057, 5.052], [6.005, 2.156, 5.43], [8.434, 1.806, 0.302], [3.622, 4.668, 10.13]], "La": [[2.753, 2.375, 2.043], [5.8, 7.848, 4.069], [2.159, 10.624, 4.989], [10.805, 7.7, 3.598], [5.321, 10.785, 7.359], [2.401, 2.139, 8.687], [7.91, 4.32, 3.806], [0.284, 4.238, 10.549], [8.799, 2.631, 7.534], [10.753, 8.529, 7.501], [2.976, 8.679, 1.648], [0.726, 4.933, 6.842], [8.384, 10.768, 5.073], [5.411, 0.774, 0.006], [5.677, 7.942, 10.579]], "O": [[9.765, 4.516, 8.811], [0.851, 4.158, 1.929], [4.825, 7.134, 1.878], [4.647, 1.061, 2.272], [7.386, 6.839, 5.553], [9.402, 2.993, 1.141], [6.345, 9.272, 6.002], [6.989, 4.547, 8.998], [7.634, 2.159, 4.865], [9.448, 9.97, 2.759], [1.728, 6.886, 2.705], [5.442, 5.537, 3.936], [0.417, 7.47, 9.667], [1.408, 8.503, 5.437], [8.716, 4.441, 6.15], [0.092, 10.176, 0.369], [2.777, 4.459, 5.756], [6.76, 10.037, 3.248], [3.189, 9.429, 7.246], [4.879, 9.68, 0.726], [3.502, 4.578, 2.384], [2.888, 8.523, 10.009], [2.861, 3.212, 10.979], [6.685, 4.509, 1.844], [8.18, 0.336, 7.438], [7.55, 8.326, 1.158], [1.862, 2.129, 4.395], [5.099, 5.12, 0.118], [5.374, 4.993, 6.856], [8.88, 8.921, 6.37], [10.415, 6.618, 5.768], [0.586, 1.956, 10.125], [7.729, 0.377, 1.005], [4.013, 9.582, 3.7], [10.18, 3.096, 4.003], [2.307, 5.883, 0.077], [4.386, 3.417, 9.022], [3.744, 0.211, 9.297], [6.596, 10.278, 9.444], [1.779, 4.507, 8.851], [4.728, 3.205, 4.874], [9.431, 9.348, 9.464], [3.213, 1.417, 6.582], [1.005, 10.541, 8.764], [5.384, 0.587, 5.042], [8.069, 5.861, 10.857], [4.1, 6.955, 5.992], [6.209, 2.314, 7.192], [10.168, 7.587, 1.069], [10.791, 0.342, 5.124], [8.589, 6.849, 7.899], [9.198, 0.984, 9.841], [6.061, 7.68, 8.113], [1.228, 9.732, 2.898], [3.892, 6.234, 9.036], [1.795, 7.032, 7.65], [0.427, 1.344, 2.133], [7.021, 2.661, 10.739], [0.155, 2.649, 6.716], [8.803, 6.308, 2.929]]}}, "structure_relaxed_by_dft": {"cubic_cell_side_angstrom": 11.016, "positions_angstrom": {"Al": [[5.766, 3.787, 8.058], [3.147, 2.747, 5.473], [4.482, 5.039, 5.332], [2.652, 9.902, 8.978], [10.987, 10.672, 2.113], [8.617, 6.908, 1.302], [4.888, 6.552, 7.636], [6.749, 4.419, 0.019], [5.088, 5.364, 2.08], [8.294, 10.648, 9.082], [2.1, 5.46, 1.838], [5.217, 10.899, 3.472], [7.895, 9.91, 1.913], [8.425, 5.611, 9.118], [7.375, 8.107, 6.893], [2.696, 7.947, 6.493], [10.525, 8.6, 10.703], [10.692, 2.89, 2.327], [2.167, 6.949, 9.517], [8.81, 6.135, 6.236], [10.971, 0.39, 10.019], [0.18, 2.088, 5.046], [6.05, 2.159, 5.453], [8.439, 1.805, 0.309], [3.626, 4.686, 10.146]], "La": [[2.784, 2.387, 2.041], [5.809, 7.868, 4.085], [2.138, 10.654, 4.998], [10.82, 7.71, 3.623], [5.337, 10.808, 7.388], [2.436, 2.157, 8.712], [7.984, 4.269, 3.754], [0.262, 4.278, 10.564], [8.849, 2.638, 7.524], [10.76, 8.532, 7.537], [2.978, 8.686, 1.674], [0.775, 4.971, 6.872], [8.412, 10.799, 5.082], [5.415, 0.76, 0.019], [5.686, 7.928, 10.635]], "O": [[9.788, 4.547, 8.814], [0.85, 4.166, 1.909], [4.813, 7.144, 1.882], [4.637, 1.031, 2.293], [7.399, 6.883, 5.556], [9.412, 2.992, 1.154], [6.382, 9.315, 6.032], [7.009, 4.565, 9.043], [7.678, 2.131, 4.868], [9.469, 9.997, 2.766], [1.71, 6.887, 2.72], [5.437, 5.562, 3.942], [0.393, 7.46, 9.706], [1.393, 8.536, 5.489], [8.645, 4.435, 6.133], [0.077, 10.216, 0.36], [2.807, 4.46, 5.78], [6.769, 10.059, 3.259], [3.206, 9.451, 7.307], [4.886, 9.685, 0.718], [3.507, 4.586, 2.387], [2.851, 8.55, 10.078], [2.933, 3.182, 11.001], [6.695, 4.543, 1.838], [8.265, 0.336, 7.462], [7.556, 8.329, 1.193], [1.889, 2.139, 4.4], [5.108, 5.149, 0.11], [5.402, 5.036, 6.885], [8.928, 8.929, 6.349], [10.435, 6.576, 5.767], [0.581, 2.002, 10.111], [7.738, 0.371, 1.018], [4.013, 9.611, 3.735], [10.229, 3.104, 3.977], [2.317, 5.883, 0.089], [4.393, 3.465, 9.007], [3.736, 0.221, 9.351], [6.611, 10.363, 9.449], [1.817, 4.559, 8.912], [4.773, 3.22, 4.909], [9.421, 9.344, 9.493], [3.225, 1.417, 6.597], [0.995, 10.564, 8.806], [5.417, 0.594, 5.068], [8.097, 5.89, 10.883], [4.101, 6.985, 6.026], [6.26, 2.334, 7.214], [10.19, 7.636, 1.081], [10.822, 0.376, 5.126], [8.608, 6.856, 7.888], [9.228, 0.976, 9.896], [6.095, 7.707, 8.143], [1.222, 9.754, 2.901], [3.901, 6.281, 9.075], [1.796, 7.073, 7.695], [0.443, 1.335, 2.114], [7.024, 2.666, 10.784], [0.165, 2.707, 6.701], [8.853, 6.3, 2.927]]}}, "run_times": ["melt and quench on the learned potential PET-MAD-S 1.6 (with VASP's single points, to correct its pressure), 6 runs (100 atoms): 4,019 to 7,472 s each on 4 vCPUs (AMD EPYC, Intel Xeon).", "r²SCAN+rVV10 relaxation in VASP, 6 runs (100 atoms): 420 to 933 s each on 16 vCPUs (AMD EPYC, Intel Xeon).", "r²SCAN response to a field in VASP, 4 runs (100 atoms): 1,491 to 2,165 s each on 16 vCPUs (AMD EPYC, Intel Xeon).", "r²SCAN+rVV10 force constants in VASP, 4 runs (100 atoms): 587 to 1,131 s each on 16 vCPUs (AMD EPYC, Intel Xeon).", "r²SCAN+rVV10 elastic constants in VASP, 6 runs (100 atoms): 1,031 to 2,334 s each on 16 vCPUs (AMD EPYC, Intel Xeon).", "HSE06 levels in VASP, 4 runs (100 atoms): 151 to 404 s each on 16 vCPUs (AMD EPYC, Intel Xeon).", "r²SCAN optical spectrum in VASP, 4 runs (100 atoms): 725 to 1,107 s each on 16 vCPUs (AMD EPYC)."]}